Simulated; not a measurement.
{"formula": "Bi3GaSe6", "space_group": "Cmc2_1", "property": "refractive index and optical absorption", "method": {"name": "r²SCAN+rVV10 by independent particles, moved to HSE06's gap, without excitons, local fields, phonons or spin–orbit coupling", "program": "dft", "known_error": "In our tests on 54 crystals with direct gaps over 1.2 eV, it missed the refractive index measured below the gap by 3% on average, while Abbe numbers were about a quarter too high, and absorption near the edge was often only half the measured."}, "notes": ["If p, d or f levels of Bi form a band edge, spin–orbit coupling mixes them, which can brighten a weak or forbidden transition, though not one that parity forbids, and can shrink the spread between polarisations.", "The onsets share the error of HSE06's gap. In our tests on 56 compounds of Tl, Pb or Bi, HSE06 without spin–orbit coupling missed the measured gap by 0.5 eV on average, and was usually too wide.", "Coordinates of k are in the reciprocal axes of the conventional cell.", "The remaining notes are on the crystal's structure and ground state.", "Without spin–orbit coupling, the gap in r²SCAN+rVV10 of a compound of Pb, Bi or Po can be far wider than the real one, as it is in PbTe and Bi₂Te₃.", "With spin–orbit coupling a gap in r²SCAN+rVV10 is usually too narrow, so it needn't be nearer the real one than the gap without."], "caution": "Some of these results are doubtful; see the notes after them.", "structure": {"cell": {"a": 11.461, "b": 14.16, "c": 6.835}, "sites": [["Bi", "4a", 0, 0.0991, 0], ["Bi", "8b", 0.1847, 0.3983, 0.0985], ["Ga", "4a", 0, 0.3018, 0.6355], ["Se", "4a", 0, 0.279, 0.2915], ["Se", "4a", 0, 0.457, 0.7812], ["Se", "8b", 0.1624, 0.0324, 0.3011], ["Se", "8b", 0.1654, 0.2338, 0.8074]], "relaxed_in": "r²SCAN+rVV10", "starting_structure": "a calculated one from the Alexandria database"}, "values": {"refractive_index_at_long_wavelengths": 3.72, "electronic_permittivity": 13.9, "refractive_index_at_589_nm": 5.13, "refractive_index_at_589_nm_by_polarisation": {"along a": 5.1, "along b": 5.37, "along c": 4.91}, "birefringence_at_long_wavelengths": 0.184, "birefringence_at_589_nm": 0.456, "abbe_number": null, "onset_of_direct_absorption_at_1_per_μm_eV": 1.8, "onset_above_band_gap_eV": 0.38, "onset_of_direct_absorption_at_10_per_μm_eV": 1.9, "direct_absorption_at_589_nm_per_μm": 24, "efficiency_of_an_ideal_solar_cell_0.5_μm_thick_by_direct_absorption_percent": 20.6}, "ground_state": {"method": "r²SCAN+rVV10", "program": "dft", "energy_above_hull_meV_per_atom": 62, "magnetic_order": "none"}, "notes_on_the_results": {"notes": ["Every transition is moved up by 0.29 eV, which makes the least direct gap 1.65 eV, as in HSE06. The band gap in HSE06 is 1.42 eV, and without phonons nothing is absorbed between the two.", "The transition across r²SCAN+rVV10's least direct gap, at the zone-boundary point k = (0, 1, 0), is forbidden or nearly so: its Kane energy 2|p|²/m is under 0.01 eV. The first transition at that point whose mean Kane energy is 1 eV or more lies 0.15 eV higher.", "Some polarisation reaches 1 per μm at 1.77 eV, and at 1.87 eV all of them do, a spread of 0.10 eV. By axis, it is first reached at 1.77 eV along a, 1.87 eV along b and 1.83 eV along c.", "Up to 9 eV, the mean ε₂, smoothed by 0.1 eV, has a peak of 23 at 3.0 eV.", "Light of 589 nm lies above the direct gap, so the index there is the real part of a complex one, which we haven't tested and which can change fast with the wavelength. The mean index doesn't rise from 656 nm to 486, where it is 5.31 and 4.60, so it has no Abbe number.", "Sunlight (AM1.5G) offers 32.2 mA/cm² above the band gap of 1.42 eV, of which a film 500 nm thick on a mirror, with no reflection at its front, absorbs 20.2 by direct transitions. With only the radiative loss of a perfect absorber with that gap, a film's efficiency would be 20.6%.", "Spin–orbit coupling, which is left out, narrows the least direct gap by 0.47 eV, and may move the onsets by as much. A solar cell's efficiency could be far from this one.", "The remaining notes are on the crystal's structure and ground state.", "The ground state's band edges weren't searched for again with spin–orbit coupling, so its gap with that may be too wide."]}, "run_times": {"this_property": ["HSE06 single point with band energies (20 atoms, 36 k-points, bands at 5 k-points): 62 s on 32 vCPUs (Intel Xeon).", "r²SCAN+rVV10 single point with independent-particle optics (20 atoms, 36 k-points, 253 bands, k·p interpolation between the k-points): 3.1 min on 4 vCPUs (Intel Xeon).", "r²SCAN+rVV10 single point with independent-particle optics (20 atoms, 36 k-points, 1 k-point for the optics, 31 empty bands): 1.9 min on 4 vCPUs (Intel Xeon).", "Together these used 53 vCPU-minutes."]}}